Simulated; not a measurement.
{"formula": "Na2CoGeO4", "space_group": "Pc", "property": "piezoelectric response", "method": {"name": "r²SCAN+U (U = 2.3 eV on Co), from the Berry phases and stresses of strained cells, the Born charges and the vibrations at Γ, at 0 K, with those charges from Berry phases, and with the electronic permittivity in HSE06, in its magnetic order", "program": "dft", "known_error": "In our tests of r²SCAN on three crystals like wurtzite, d₃₃ was 2 to 20% from the measured one, and a soft crystal's coefficients, or those whose electrons' and atoms' parts largely cancel, can be much further off; none of those tests was on a magnet."}, "notes": ["Perturbation theory here doesn't take r²SCAN with spin, so the electronic permittivity, on which k² and g rest in part, is HSE06's. In our tests HSE06's electronic permittivity was 5% below the measured one in MnO, and 7 to 25% below PBEsol+U's in four oxides.", "The coefficients are the independent ones of one domain, in Voigt's notation, with x along a and y in the plane of a and b. e is for a held strain, and d for a free crystal. Both change sign in the inverted crystal.", "The remaining notes are on the crystal's structure and ground state.", "In our tests on oxides, the gap in r²SCAN with a U missed measured ones by 0.5 eV on average, and was about as often too wide as too narrow.", "r²SCAN+U can choose the wrong magnetic order, or give one to a crystal that really has none."], "caution": "The crystal's structure or ground state is in some doubt; see the notes after the results.", "values": {"largest_longitudinal_e_C_per_m2": 0.93, "largest_longitudinal_d_pC_per_N": 18.1, "largest_shear_d_pC_per_N": 26.7, "size_of_hydrostatic_d_pC_per_N": 4.3, "largest_longitudinal_g_mV_m_per_N": 224, "largest_thickness_coupling_k2_percent": 12.8, "largest_shear_thickness_coupling_k2_percent": 23.3, "largest_clamped_film_e31f_C_per_m2": 1.09, "largest_harvesting_figure_GPa": 18.1, "e_C_per_m2": {"e11": 0.93, "e12": -0.31, "e13": -0.49, "e15": -0.06, "e24": 0.08, "e26": -0.3, "e31": -0.08, "e32": 0.07, "e33": 0.03, "e35": -0.27}, "d_pC_per_N": {"d11": 18.0, "d12": 0.9, "d13": -14.6, "d15": -2.4, "d24": 2.6, "d26": -15.5, "d31": -1.2, "d32": 1.1, "d33": 0.1, "d35": -6.9}, "elastic_constants_GPa": {"C11": 103, "C12": 42.9, "C13": 66.7, "C22": 109, "C23": 80.7, "C33": 121, "C44": 38.7, "C55": 39.3, "C66": 19.9, "C15": 1.3, "C25": 1.6, "C35": -1.0, "C46": 1.4}}, "structure": {"cell": {"a": 5.318, "b": 5.614, "c": 8.913, "beta": 126.6}, "sites": [["Na", "2a", 0, 0.1773, 0], ["Na", "2a", 0.2577, 0.3216, 0.7552], ["Co", "2a", 0.7618, 0.3154, 0.2482], ["Ge", "2a", 0.5208, 0.1834, 0.5024], ["O", "2a", 0.1774, 0.2947, 0.2971], ["O", "2a", 0.4613, 0.1194, 0.0269], ["O", "2a", 0.6357, 0.3431, 0.7049], ["O", "2a", 0.825, 0.2059, 0.4776]], "relaxed_in": "r²SCAN+U (U = 2.3 eV on Co)", "starting_structure": "a measured one from the Crystallography Open Database"}, "ground_state": {"method": "r²SCAN+U", "program": "dft", "energy_above_hull_meV_per_atom": 0, "magnetic_order": "ferromagnetic", "kind_of_order_is_decided_in_this_method": false}, "notes_on_the_results": {"notes": ["The longitudinal e is largest in size along (x, y, z) = (−1.00, 0.00, 0.04), at −0.93 C/m². Of that, +0.33 comes from the electrons with the atoms held, and −1.26 from the atoms' shifts.", "A plate's most nearly longitudinal thickness vibration has a coupling k² of up to 12.8%, with the plate's normal along (x, y, z) = (−1.00, 0.00, 0.03). Along it, the static permittivity with the cell held is 6.4, and the stiffness against stretching is 103 GPa. A shear thickness vibration's k² is up to 23.3%, with the normal along (x, y, z) = (−0.80, 0.00, 0.59). Its motion is along (x, y, z) = (0.65, 0.00, 0.76), with an e of 0.62 C/m² in size and a stiffness at zero field of 23.9 GPa. The static permittivity along that normal is 6.1.", "In a film that its substrate holds in the plane, the transverse coefficient e₃₁,f, which is the charge on its faces for a stretch in the plane, is up to 1.09 C/m² in size, with the film's normal along (x, y, z) = (−1.00, 0.00, 0.03). With that normal, e₃₁,f is +1.09 C/m² for a stretch along (x, y, z) = (0.03, 0.00, 1.00), against +0.69 for one across that. Of the +1.09, −0.45 comes from the electrons with the atoms held, and +1.54 from the atoms' shifts. The harvesting figure e₃₁,f²/ε is up to 18.1 GPa, with the normal along (x, y, z) = (−1.00, 0.00, 0.03), where the film's relative permittivity is 7.4.", "In size, the largest longitudinal d is 18.1 pC/N, along (x, y, z) = (−1.00, 0.00, 0.04). The largest voltage coefficient g of a plate with electrodes on its faces, which is d over the free crystal's permittivity, both along its normal, is 224 mV m/N, along (x, y, z) = (−1.00, 0.00, 0.03). The largest shear coefficient of any cut is 26.7 pC/N in size, with the field along (x, y, z) = (0.85, 0.00, 0.53), and the shear in a plane that contains the field. The hydrostatic coefficient, which is the polarisation that an equal pressure on all sides gives, is 4.3 pC/N in size.", "For comparison, the crystal was relaxed again and calculated wholly in PBEsol, with a U of 3.32 eV on Co. Its volume there is 0.3% larger. Its gap on the k-mesh is then 1.86 eV. That gives a largest longitudinal e of 0.88 C/m² and d of 17.1 pC/N. That relaxation, and any run in PBEsol with phonons or Berry phases, count in this record's times, but not in its values.", "The remaining notes are on the crystal's structure and ground state.", "The magnetic order is undecided, since the lowest states are too close to rank with confidence.", "The gap depends on the order: in r²SCAN+U and on the same k-points, another state, with opposed spins and no net moment, has a gap that is 0.16 eV wider."]}, "run_times": {"this_property": ["r²SCAN+U finite-difference Γ-point phonons with their ground state (16 atoms, 72 k-points, spin-polarised): 3.5 min on one H100 GPU.", "r²SCAN+U single point with Berry-phase polarisation, 40 runs (16 atoms, 120 k-points, spin-polarised): 58 s to 2.2 min each on 16 vCPUs, summing to 58 min.", "r²SCAN+U single point with Berry-phase polarisation, 18 runs (16 atoms, spin-polarised): from 75 s (100 k-points) to 8.0 min (120 k-points) on 4 vCPUs, summing to 66 min.", "HSE06 single point (16 atoms, 24 k-points, spin-polarised): 3.6 min on 16 vCPUs (AMD EPYC).", "HSE06 DFPT permittivity and Born charges with their ground state (16 atoms, 24 k-points, spin-polarised): 16 min on 32 vCPUs (AMD EPYC).", "PBEsol+U single point, 5 runs (16 atoms, spin-polarised): from 15 s (48 k-points) to 95 s (200 k-points) on 4 vCPUs (Intel Xeon), summing to 3.1 min.", "PBEsol+U search for the lowest filling of the orbitals, 2 runs (16 atoms, 12 k-points, spin-polarised, light settings): 5 to 20 s each on 4 vCPUs (AMD EPYC 9R45).", "PBEsol+U relaxation (16 atoms, 48 k-points, spin-polarised, 5 steps): 43 s on 4 vCPUs (Intel Xeon 6975P-C).", "PBEsol+U single point with band energies, 2 runs (16 atoms, 200 k-points, spin-polarised): 43 s (bands at 15 k-points) and 72 s (bands at 104 k-points) on 4 vCPUs (Intel Xeon 6975P-C).", "PBEsol+U DFPT Γ-point phonons, permittivity and Born charges with their ground state (16 atoms, 72 k-points, 288-point k-mesh for the field's response in a reduced basis, spin-polarised): 12 min on 16 vCPUs (AMD EPYC).", "PBEsol+U single point with Berry-phase polarisation, 5 runs (16 atoms, 100 k-points, spin-polarised): 72 s to 3.5 min each on 4 vCPUs, summing to 10 min.", "PBEsol+U single point with Berry-phase polarisation, 4 runs (16 atoms, 100 k-points, spin-polarised): 44 to 92 s each on 16 vCPUs, summing to 4.5 min.", "Together these used 35 vCPU-hours and 3.5 min of an H100."]}}